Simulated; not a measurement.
{"formula": "Y2NiZn", "space_group": "Amm2", "property": "plasma frequency and Fermi velocity", "method": {"name": "r²SCAN", "program": "The DFT code and BoltzTraP2 26.3.1", "known_error": "In our tests on 28 metals, its plasma frequencies missed the measured ones by 13% in the median and were mostly too high, most of all in the magnets Fe and FeSn, at 1.7 and 2.6 times the measured."}, "notes": ["BoltzTraP2 interpolated the bands from 968 irreducible k-points. The sums over the Fermi surface are at 300 K, without spin–orbit coupling. The plasma frequency is Drude's, unscreened. All electrons are taken to have one mean free path λ, which isn't calculated. Correlations that make electrons heavier are left out."], "values": {"plasma_frequency_eV": 3.37, "rms_fermi_velocity_1e5_m_per_s": 3.33, "resistivity_times_mean_free_path_1e-16_ohm_m2": 15.5, "lowest_plasma_frequency_eV": 2.89, "highest_plasma_frequency_eV": 3.91, "resistivity_times_mean_free_path_along_best_axis_1e-16_ohm_m2": 11.9, "resistivity_times_mean_free_path_along_worst_axis_1e-16_ohm_m2": 21.4}, "structure": {"cell": {"a": 4.385, "b": 3.765, "c": 10.542}, "sites": [["Y", "2a", 0, 0, 0], ["Y", "2b", 0.5, 0, 0.2782], ["Ni", "2a", 0, 0, 0.701], ["Zn", "2b", 0.5, 0, 0.5683]], "relaxed_in": "r²SCAN", "starting_structure": "a calculated one from the Alexandria database"}, "ground_state": {"method": "r²SCAN", "program": "dft", "energy_above_hull_meV_per_atom": 38, "magnetic_order": "none"}, "notes_on_the_results": {"notes": ["The plasma frequency is 3.91 eV along b, 3.22 along a and 2.89 along c, with a root mean square of 3.37. On their own k-mesh, these sums have 0.85 states per eV and atom at the Fermi level.", "The resistivity times λ is 11.9 × 10⁻¹⁶ Ω m² along b, 16.1 along a and 21.4 along c, with a harmonic mean of 15.5.", "The remaining notes are on the crystal's structure and ground state.", "Another structure of this formula, one from Alexandria in space group P2_1/m, lies 9 meV per atom below the crystal."]}, "run_times": {"this_property": ["r²SCAN single point with band energies, 4 runs (4 atoms, 540 k-points): from 16 s to 38 s (both of those: bands at 320 k-points) on 4 vCPUs, summing to 1.8 min.", "r²SCAN single point with band energies (4 atoms, 540 k-points, bands at 968 k-points): 16 s on 16 vCPUs (Intel Xeon).", "BoltzTraP2, band interpolation and Boltzmann transport, 3 runs (4 atoms): from 3 s (5 bands, 150 irreducible k-points) to 7 s (5 bands, 968 irreducible k-points) on 4 vCPUs (AMD EPYC), summing to 13 s.", "Together these used 12 vCPU-minutes."]}}